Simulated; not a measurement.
{"formula": "Sr3In2As4", "space_group": "C2/c", "property": "lattice thermal conductivity", "of": {"temperature_K": 600}, "method": {"name": "the phonons' Boltzmann equation with three-phonon, four-phonon and isotope scattering, and wave-like tunnelling between branches, on forces from r²SCAN+rVV10", "program": "The DFT code, phono3py 4.13 and FourPhonon 1.3, with our own scripts for the force constants", "known_error": "In our test of r²SCAN near 300 K on 7 crystals with such strongly damped phonons, it was typically a factor of 1.4 from the measured value, and mostly too low."}, "notes": ["The crystal is taken as perfectly ordered, and any mixing of its elements on one kind of site, as in a solid solution, would usually lower the conductivity, and greatly if their masses differ widely.", "The conductivity is a mean over directions, for the perfect lattice as it is at 0 K, whether or not that survives to this temperature.", "The force constants were fitted to the forces in 78 randomly displaced supercells, with Born charges found by perturbation theory with r²SCAN.", "The strongest bonds set the cubic forces' share, which says little of a loosely held atom.", "The carriers' medians are weighted by the heat that each mode carries, and that of the free path needn't be the product of the other two. These medians follow whichever modes still carry the heat, so more scattering can raise them.", "Branches are counted from the lowest at each wavevector.", "The phonons' mesh has 350 wavevectors, and a listed mode's share of the heat is that of all its equivalent wavevectors together. The modes nearest Γ also stand for the longer waves that the mesh misses, so their shares, and those of the lowest frequencies, depend on the mesh. The four-phonon rates are sampled at random, so the lifetime and share of a mode that is scattered mostly that way can be far off.", "Tunnelling between branches is in the conductivity, and is left out of the shares of the heat and of the medians.", "An element's sites are numbered in the order in which the structure lists them.", "Wavevectors q are in the reciprocal axes of the conventional cell."], "caution": "Some of these results are doubtful; see the notes after them.", "structure": {"cell": {"a": 13.756, "b": 10.799, "c": 7.013, "beta": 91.74}, "sites": [["Sr", "4e", 0, 0.0987, 0.25], ["Sr", "8f", 0.1221, 0.3731, 0.968], ["In", "8f", 0.2028, 0.1239, 0.592], ["As", "8f", 0.1085, 0.3317, 0.4732], ["As", "8f", 0.1524, 0.0926, 0.9464]], "relaxed_in": "r²SCAN+rVV10", "starting_structure": "a guess, made by putting other elements into another crystal's structure, and relaxing or resizing it with learned potentials"}, "values": {"conductivity_W_per_m_K": 0.62, "conductivity_by_axis_W_per_m_K": {"a": 0.66, "b": 0.7, "c": 0.51}, "principal_conductivities_W_per_m_K": [0.48, 0.69, 0.7], "isotopically_pure_conductivity_W_per_m_K": 0.62, "conductivity_in_100_nm_grains_W_per_m_K": 0.55, "conductivity_by_axis_within_one_100_nm_grain_W_per_m_K": {"a": 0.56, "b": 0.63, "c": 0.47}, "frequency_below_which_heat_is_carried_in_100_nm_grains_cm-1": {"50%": 36, "90%": 125}, "percent_of_heat_by_the_lowest_three_branches_in_100_nm_grains": 62, "lattice_thermal_diffusivity_mm2_per_s": 0.44, "isochoric_heat_capacity_MJ_per_m3_K": 1.42, "heat_carriers": {"median_free_path_nm": 10, "median_speed_km_per_s": 2.2, "median_lifetime_ps": 4.1, "percent_of_heat_capacity_that_carries_half_the_heat": 0.43}, "frequency_below_which_heat_is_carried_cm-1": {"50%": 32, "90%": 119}, "percent_of_heat_by_frequency_cm-1": {"0 to 20": 24, "20 to 40": 39, "40 to 60": 10, "60 to 80": 8, "80 to 100": 5, "100 to 120": 5, "120 to 140": 4, "140 to 160": 2, "over 160": 4}, "percent_of_heat_by_branch": {"1": 14, "2": 36, "3": 18, "4": 1, "5": 2, "6": 1, "7 to 54": 28}, "modes_that_carry_the_most_heat": [{"branch": 2, "at": "q = (1/5, 0, 0)", "equivalent_wavevectors": 2, "frequency_cm-1": 11, "speed_km_per_s": 2.3, "lifetime_ps": 76, "percent_of_heat": 6.2}, {"branch": 2, "at": "q = (0, 1/5, 0)", "equivalent_wavevectors": 2, "frequency_cm-1": 15, "speed_km_per_s": 2.4, "lifetime_ps": 35, "percent_of_heat": 4.6}, {"branch": 2, "at": "q = (0, 0, 1/7)", "equivalent_wavevectors": 2, "frequency_cm-1": 15, "speed_km_per_s": 2.4, "lifetime_ps": 29, "percent_of_heat": 4.1}, {"branch": 3, "at": "q = (0, 1/5, 0)", "equivalent_wavevectors": 2, "frequency_cm-1": 28, "speed_km_per_s": 4.4, "lifetime_ps": 7.2, "percent_of_heat": 3.2}, {"branch": 3, "at": "q = (1/5, 0, 0)", "equivalent_wavevectors": 2, "frequency_cm-1": 20, "speed_km_per_s": 4.1, "lifetime_ps": 9.8, "percent_of_heat": 2.6}, {"branch": 3, "at": "q = (1/5, 1/5, 0)", "equivalent_wavevectors": 4, "frequency_cm-1": 33, "speed_km_per_s": 4.1, "lifetime_ps": 4.1, "percent_of_heat": 2.5}, {"branch": 1, "at": "q = (1/5, 0, 0)", "equivalent_wavevectors": 2, "frequency_cm-1": 11, "speed_km_per_s": 2.3, "lifetime_ps": 30, "percent_of_heat": 2.5}, {"branch": 2, "at": "q = (1/5, 1/5, 0)", "equivalent_wavevectors": 4, "frequency_cm-1": 21, "speed_km_per_s": 2.6, "lifetime_ps": 8.8, "percent_of_heat": 2.1}], "heat_capacity_weighted_anharmonic_linewidth_percent_of_frequency": 6.6, "that_linewidth_without_four_phonon_scattering_percent": 4.2, "cubic_forces_at_classical_thermal_displacements_percent_of_harmonic": 27, "four_phonon_percent_of_heat_carrying_phonons_scattering": 23, "tunnelling_percent_of_conductivity": 37}, "ground_state": {"method": "r²SCAN+rVV10", "program": "dft", "energy_above_hull_meV_per_atom": 22, "magnetic_order": "none"}, "notes_on_the_results": {"notes": ["The direction of the lowest principal value lies 21° from the normal to a and b.", "The conductivity would be 25% higher without four-phonon scattering, and unchanged in the relaxation-time approximation.", "Our own correction for the longest sound waves, which phono3py's mesh samples poorly, gives 10% of the conductivity.", "The grains' walls are taken to scatter every phonon. The conductivity in grains includes 0.23 W/(m K) of tunnelling, which was calculated again with the walls' scattering added to the modes' widths. The values by axis within one grain include tunnelling.", "Tunnelling isn't calculated again for the mean values without four-phonon scattering and with one isotope of each element, but is held at 0.23 W/(m K).", "By the fitted force constants, the lowest optical mode at Γ is 49 cm⁻¹, moving the atoms mostly along c, with 95% of its kinetic energy on Sr (92% on Sr2); and the lowest mode of the waves that double the cell, at q = (1/2, 1/2, 0), is 34 cm⁻¹, moving the atoms mostly along c, with 40% of its kinetic energy on As (24% on As2 and 16% on As1), 36% on In and 25% on Sr (14% on Sr1 and 11% on Sr2). Under 40 cm⁻¹ the fit can be off by tens of cm⁻¹, and can hide a weak instability. A mode can be low because its atoms are heavy, so these shares needn't show which atom is held most loosely.", "At 600 K its phonons are strongly damped. Heat then also shifts their frequencies, which is left out, and can change the value by a third or more.", "A separate calculation of its harmonic spectrum, by frozen waves, found no imaginary mode at its own wavevectors.", "The remaining notes are on the crystal's structure and ground state.", "The crystal lies 22 meV per atom above another structure of this formula, one built by analogy with a form of Sr₃In₂P₄, in space group Pnnm.", "At its size, the gap in r²SCAN+rVV10 is typically 20 to 40% too narrow, by our tests, and can be under half the real one."]}, "run_times": {"this_property": ["Drawing of randomly displaced supercells: 1 s on 4 vCPUs (AMD EPYC).", "r²SCAN+rVV10 single point, 82 runs: from 8 s (54 atoms, 4 k-points) to 75 s (90 atoms, 4 k-points) on 16 vCPUs, summing to 34 min.", "r²SCAN DFPT permittivity and Born charges with their ground state (18 atoms, 48 k-points, further k-points of its own for the field's response): 98 s on 16 vCPUs (AMD EPYC).", "phono3py and FourPhonon, phonon Boltzmann transport with three-phonon scattering and randomly sampled four-phonon processes, after a fit of force constants to given forces (18 atoms, 350 three-phonon q-points): 4.7 min on 16 vCPUs (AMD EPYC).", "Together these used 11 vCPU-hours."]}}